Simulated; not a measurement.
{"material": "amorphous Sb₁₉Ga₁₅Se₃₇Te₂₉", "family": "chalcogenide glasses", "design": {"Ge": 0, "As": 0, "Sb": 19, "Si": 0, "Ga": 15, "chalcogens": {"Se": 56, "Te": 44}}, "nominal_atomic_percent": {"Sb": 19, "Ga": 15, "Se": 36.96, "Te": 29.04}, "method": "One small cell of this glass, which a learned potential quenched from the melt. r²SCAN-D3 in the DFT code relaxed the atoms without spin, in a cell whose volume the potential had set, and HSE06 was run on the result. A gap lies between a cell's highest filled and lowest empty levels at Γ. The gap without tail states leaves about four orbitals per hundred atoms out of each band. The formation energy is from the elements' crystals, with no correction. The quench is many orders of magnitude faster than any real melt's, and the glass has no hydrogen or pores, so a deposited film may be denser or lighter. This composition may crystallise or unmix when it is really melted. In tests r²SCAN-D3 lowered the potential's resting cells by 20 to 75 meV/atom, so the potential's structures are approximate. No glass with Sb and without Ge was compared with measurements. In such selenides this potential has given Sb four Se at 2.72 Å, where measured Ge–Ga–Sb–Se glasses have three at 2.58 Å, so this network may be its artefact.", "check_against_measurements": "None of these values has been checked against measurements.", "atoms_in_the_cell": {"Ga": 12, "Sb": 16, "Se": 30, "Te": 24}, "shows_crystalline_order": false, "formation_energy_ev_per_atom": -0.236, "relaxation": {"converged": true, "steps": 28, "energy_change_ev": -2.995, "largest_force_left_ev_per_angstrom": 0.066}, "structure_from_the_learned_potential": {"cubic_cell_side_angstrom": 13.686, "positions_angstrom": {"Ga": [[4.855, 1.553, 7.446], [10.081, 3.16, 4.417], [8.773, 9.113, 2.512], [7.628, 6.405, 4.835], [8.47, 0.254, 5.863], [2.853, 13.276, 10.073], [5.415, 9.372, 4.451], [12.638, 0.302, 9.6], [10.097, 5.553, 2.168], [7.767, 12.214, 2.202], [12.041, 1.781, 1.251], [11.426, 11.781, 0.402]], "Sb": [[0.511, 10.64, 10.593], [12.277, 0.422, 5.818], [2.15, 6.624, 11.019], [2.522, 12.227, 6.329], [13.401, 3.52, 11.138], [12.492, 6.026, 7.778], [6.15, 5.26, 12.429], [5.142, 5.012, 7.009], [9.014, 2.355, 13.477], [0.168, 9.056, 0.877], [3.273, 0.588, 2.76], [0.569, 4.155, 2.787], [3.152, 6.115, 0.738], [5.349, 11.746, 12.641], [1.562, 7.796, 4.335], [10.799, 11.321, 8.423]], "Se": [[5.784, 6.612, 0.895], [2.495, 7.443, 8.499], [1.939, 9.439, 12.408], [9.629, 2.26, 6.562], [3.076, 4.83, 3.0], [12.801, 2.546, 8.821], [2.547, 0.948, 8.02], [10.04, 11.268, 2.441], [4.784, 0.215, 11.33], [3.03, 9.99, 4.758], [7.372, 0.374, 3.709], [7.473, 12.892, 13.582], [6.483, 10.034, 2.292], [13.255, 12.255, 7.966], [11.085, 1.199, 3.365], [13.685, 11.726, 1.237], [7.707, 5.469, 7.032], [2.183, 4.003, 10.505], [13.012, 8.717, 3.501], [10.966, 0.438, 13.232], [10.293, 13.424, 9.807], [4.472, 13.15, 4.856], [5.327, 6.975, 4.476], [9.229, 8.16, 4.639], [5.233, 2.913, 5.517], [11.047, 3.929, 0.503], [10.252, 12.193, 5.942], [2.649, 8.48, 1.941], [2.926, 10.992, 9.396], [4.826, 6.81, 10.821]], "Te": [[0.903, 2.022, 0.888], [9.107, 7.563, 10.48], [10.118, 7.798, 7.941], [4.08, 3.289, 13.123], [7.975, 4.291, 3.158], [1.033, 2.543, 5.287], [9.436, 3.703, 11.026], [12.636, 6.246, 10.645], [7.573, 9.878, 10.333], [6.697, 13.339, 7.838], [11.604, 5.329, 4.345], [0.638, 13.423, 11.606], [0.36, 8.419, 7.506], [5.433, 2.069, 1.518], [3.466, 12.022, 1.07], [11.531, 9.997, 12.193], [9.622, 7.58, 0.632], [5.386, 3.278, 9.464], [5.856, 8.959, 8.371], [0.54, 12.712, 4.309], [7.821, 1.918, 9.627], [6.841, 10.468, 6.338], [0.129, 5.93, 0.338], [1.634, 4.781, 6.715]]}}, "structure_relaxed_by_dft": {"cubic_cell_side_angstrom": 13.686, "positions_angstrom": {"Ga": [[4.792, 0.958, 6.727], [9.928, 3.226, 4.377], [8.709, 9.124, 2.635], [7.626, 6.48, 5.039], [8.46, 0.245, 5.738], [3.03, 13.019, 9.813], [5.425, 9.56, 4.824], [12.65, 0.126, 9.311], [9.998, 5.568, 2.049], [7.643, 12.306, 2.308], [12.106, 1.782, 1.165], [11.169, 11.948, 0.433]], "Sb": [[0.162, 10.485, 10.725], [12.22, 0.575, 5.323], [2.18, 6.366, 10.965], [2.249, 12.396, 6.454], [13.544, 3.157, 10.997], [12.657, 5.587, 7.7], [6.669, 5.538, 12.517], [5.331, 4.864, 7.523], [8.992, 2.495, 13.052], [0.398, 8.888, 0.99], [2.512, 0.827, 2.927], [0.565, 4.657, 3.132], [3.486, 6.059, 0.608], [5.14, 11.755, 13.021], [2.072, 7.763, 4.256], [10.544, 11.361, 8.044]], "Se": [[5.975, 6.87, 0.897], [2.389, 7.361, 8.506], [1.886, 9.317, 12.173], [9.694, 2.18, 6.481], [3.569, 4.731, 2.934], [13.044, 2.357, 8.561], [2.761, 1.002, 8.025], [9.915, 11.334, 2.417], [4.914, 13.53, 11.151], [3.086, 10.162, 4.74], [7.266, 0.499, 3.685], [7.283, 13.004, 0.045], [6.461, 10.159, 2.653], [13.031, 12.092, 7.632], [10.811, 1.269, 3.126], [13.31, 12.783, 1.212], [7.862, 5.418, 7.219], [2.357, 3.691, 10.661], [13.397, 8.435, 3.721], [10.937, 0.596, 13.06], [10.35, 13.232, 9.818], [4.255, 13.162, 4.898], [5.346, 7.19, 4.856], [9.266, 8.211, 4.781], [5.512, 2.97, 5.736], [10.918, 3.99, 0.385], [10.063, 12.125, 5.566], [2.982, 8.397, 1.747], [3.098, 11.031, 8.473], [5.016, 6.652, 10.86]], "Te": [[0.846, 2.683, 0.995], [9.323, 7.263, 10.653], [9.902, 7.512, 7.939], [5.033, 3.143, 13.024], [7.901, 4.469, 3.216], [0.752, 2.592, 5.19], [9.769, 3.586, 10.621], [12.847, 5.903, 10.544], [7.954, 9.689, 10.71], [6.824, 13.173, 7.733], [11.58, 5.283, 4.176], [0.738, 13.306, 11.285], [12.572, 8.42, 7.787], [4.879, 2.627, 2.152], [3.061, 12.358, 1.084], [11.521, 10.095, 12.343], [9.495, 7.653, 0.647], [5.525, 3.101, 9.783], [5.945, 8.901, 9.032], [0.106, 12.368, 3.707], [7.921, 1.714, 9.754], [7.011, 10.396, 6.849], [13.684, 6.19, 0.44], [1.771, 5.266, 7.148]]}}, "run_times": ["a learned potential's quench at 0.5 K/ps in LAMMPS, 4 melts to a run, 4 runs (399 to 400 atoms): 4,772 to 7,339 s each on 4 vCPUs (AMD EPYC).", "a learned potential's quench of 6 small cells in LAMMPS (82 atoms): 211 s on 4 vCPUs (Intel Xeon).", "r²SCAN-D3 relaxation, 6 runs (78 to 82 atoms): 267 to 530 s each on 16 vCPUs (AMD EPYC, Intel Xeon).", "r²SCAN-D3 single point, 6 runs (78 to 82 atoms): 10 to 25 s each on 16 vCPUs (AMD EPYC, Intel Xeon).", "HSE06 single point, 6 runs (78 to 82 atoms): 27 to 54 s each on 16 vCPUs (AMD EPYC, Intel Xeon)."]}